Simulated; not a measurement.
{"formula": "Rb2CuCl4·2H2O", "space_group": "P4_2/mnm", "property": "effective masses", "method": {"name": "r²SCAN without spin–orbit coupling or phonons, as the bare bands' conductivity masses, averaged over each edge's carriers at 300 K", "program": "The DFT code and BoltzTraP2 26.3.1", "known_error": "We have no test on magnets or on bands as narrow as its electrons', whose masses depend strongly on the functional, and whose real carriers often hop as small polarons."}, "notes": ["A carrier's mass is the harmonic mean over directions.", "The distance to the next band is the least at one k-point, among the states within 0.1 eV of the edge.", "A density-of-states mass is that of one band with both spins which would hold as many carriers.", "The moments are held in their order, which a real crystal may have lost at 300 K. Another order, even of nearly the same energy, can halve or double a heavy mass.", "Values are capped at 50 mₑ. A heavier mass is only rough, and the interpolation's noise can make it far too light.", "The remaining notes are on the crystal's structure and ground state.", "r²SCAN can choose the wrong magnetic order, or give one to a crystal that really has none."], "caution": "Some of these results are doubtful; see the notes after them.", "values": {"electron_mass_mₑ": "over 50", "electron_masses_by_direction_mₑ": {"in the ab plane": "over 50", "along c": "over 50"}, "electron_density_of_states_mass_mₑ": 17, "effective_density_of_conduction_states_at_300_K_per_cm3": 1.8e+21, "conduction_bottom_at": "A", "distance_to_the_next_conduction_band_of_its_spin_eV": 0.0, "distance_to_the_conduction_bottom_of_the_other_spin_eV": 3.55, "hole_mass_mₑ": 2.4, "hole_masses_by_direction_mₑ": {"in the ab plane": 2.2, "along c": 2.6}, "hole_density_of_states_mass_mₑ": 1.3, "effective_density_of_valence_states_at_300_K_per_cm3": 3.8e+19, "valence_top_at": "Γ", "distance_to_the_next_valence_band_of_its_spin_eV": 0.21, "distance_to_the_valence_top_of_the_other_spin_eV": 0.17}, "structure": {"cell": {"a": 7.62, "c": 8.024}, "sites": [["Rb", "4d", 0, 0.5, 0.25], ["Cu", "2a", 0, 0, 0], ["O", "4e", 0, 0, 0.2437], ["H", "8j", 0.0737, 0.0737, 0.3158], ["Cl", "4f", 0.2098, 0.2098, 0], ["Cl", "4g", 0.2843, 0.7157, 0]], "relaxed_in": "r²SCAN", "starting_structure": "a measured one from the Crystallography Open Database"}, "ground_state": {"method": "r²SCAN", "program": "dft", "energy_above_hull_meV_per_atom": 4, "magnetic_order": "ferromagnetic"}, "notes_on_the_results": {"notes": ["Electrons, whose edge lies at A: 78 mₑ in the ab plane and 55 along c, with a harmonic mean of 69. Their density-of-states mass, that of one band with both spins which would hold as many carriers as all their valleys do, is 17.4 mₑ. Two bands of one spin meet at the edge. The other spin's edge lies about 3.55 eV higher.", "HSE06 puts the conduction bottom at Γ, so the electrons' masses may differ from these.", "The gap of these bands, 1.53 eV, is well under HSE06's, 3.43, but HSE06 can overstate the gaps of such compounds, so either may be the nearer.", "The remaining notes are on the crystal's structure and ground state.", "Without a U, the gap in r²SCAN of a compound with moments on an open d shell can be several times too narrow."]}, "run_times": {"this_property": ["r²SCAN single point with band energies, 5 runs (26 atoms, 96 k-points, spin-polarised): from 17 s (bands at 20 k-points) to 61 s (bands at 320 k-points) on 16 vCPUs (AMD EPYC), summing to 3.5 min.", "BoltzTraP2, band interpolation and Boltzmann transport (26 atoms, 6 bands, 113 irreducible k-points): 5 s on 4 vCPUs (AMD EPYC).", "Together these used 56 vCPU-minutes."]}}